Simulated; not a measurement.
{"formula": "GaAl2N3", "space_group": "Cc", "property": "point defect", "of": {"defect": "N vacancy", "site": ["N", "4a", 0.3692, 0.4123, 0.118]}, "method": {"name": "HSE06 supercell at one k-point, with the atoms held where r²SCAN left them after a search in PBEsol, and corrected for its size", "program": "VASP 6.6.1, with our DFT code for the band gap and the permittivities, and pydefect 0.10.1 for the correction", "known_error": "Seven anion vacancies' levels were 0.5 eV from measured ones on average."}, "notes": ["VASP then ran HSE06 on six of the defect's structures and on the perfect cell, with the atoms held. Those are the states that were stable in r²SCAN or might become so, and the hybrid hasn't tested any other charge. The valence-band top is the perfect cell's highest level, moved by r²SCAN's step from its k-point to the true top, and the gap of 4.6 eV is HSE06's by our DFT code.", "The remaining notes are on the crystal's structure and ground state.", "The gap in r²SCAN is typically 20 to 30% too narrow, by our tests."], "caution": "Some of these results are doubtful; see the notes after them.", "values": {"host_band_gap_eV": 4.57, "stable_charges": [3, 2, 1, 0, -1], "transition_levels": [{"charges": "+3/+2", "above_valence_band_eV": 0.53, "below_conduction_band_eV": 4.03}, {"charges": "+2/+1", "above_valence_band_eV": 0.7, "below_conduction_band_eV": 3.86}, {"charges": "+1/0", "above_valence_band_eV": 3.64, "below_conduction_band_eV": 0.93}, {"charges": "0/-1", "above_valence_band_eV": 4.01, "below_conduction_band_eV": 0.55}]}, "structure": {"cell": {"a": 5.403, "b": 9.359, "c": 5.404, "beta": 109.48}, "sites": [["Ga", "4a", 0, 0.0844, 0], ["Al", "4a", 0, 0.2512, 0.4998], ["Al", "4a", 0.4993, 0.0831, 0.4998], ["N", "4a", 0.3692, 0.4123, 0.118], ["N", "4a", 0.3716, 0.245, 0.6281], ["N", "4a", 0.3837, 0.083, 0.1286]], "relaxed_in": "r²SCAN", "starting_structure": "a calculated one from the Alexandria database"}, "ground_state": {"method": "r²SCAN", "program": "our DFT code", "energy_above_hull_meV_per_atom": 18, "magnetic_order": "none"}, "notes_on_the_results": {"notes": ["Charges from +3 to −3 were calculated, in a supercell of 96 atoms whose images lie 10.8 Å apart. There, at one mean-value k-point, away from Γ, VASP relaxed 21 defect structures with PBEsol, and then, with r²SCAN, the best at each charge that the defect held. A relaxation stops, often at its first step in the second functional, once it is predicted to gain under 4 meV more in the first or 8 meV in the second, and that gain is counted. One that runs out of steps may have up to 50 meV left. The size correction (after Kumagai and Oba) uses a static permittivity of 8.5 to 8.6 by axis. Of three sites it is on the one that is lowest at a charge of +3, by 0.37 and 0.42 eV in PBEsol. Its other charges were started only there, and on another site its levels may differ.", "As the Fermi level rises through the gap, the defect's charge goes from +3 to +2, then +1, then 0, then −1. (+3/+2) lies 0.53 eV above the valence-band top and 4.03 eV below the conduction-band bottom. (+2/+1) lies 0.70 eV above the valence-band top and 3.86 eV below the conduction-band bottom. (+1/0) lies 3.64 eV above the valence-band top and 0.93 eV below the conduction-band bottom. (0/−1) lies 4.01 eV above the valence-band top and 0.55 eV below the conduction-band bottom.", "Counting from the valence-band top, the study from r²SCAN's energies, in the same gap, has (+3/+2) at 0.53 eV; (+2/+1) at 0.78 eV; (+1/0) at 3.60 eV; (0/−1) at 4.07 eV.", "At a charge of +3, its 2 nearest Al (at first 1.88 Å away) move about 0.4 Å outwards, and its 2 nearest Ga (at first 1.95 Å away) move about 0.4 Å outwards. At a charge of +2, with one unpaired electron and 34% of the atoms' spin on two Ga and one N, its 2 nearest Al (at first 1.88 Å away) move about 0.25 Å outwards, and its 2 nearest Ga (at first 1.95 Å away) move about 0.2 Å outwards. At a charge of +1, its 2 nearest Al (at first 1.88 Å away) move about 0.1 Å outwards, and its 2 nearest Ga (at first 1.95 Å away) move by under 0.05 Å on average. At a charge of 0, with one unpaired electron and 51% of the atoms' spin on two Ga, its 2 nearest Al (at first 1.88 Å away) move by under 0.05 Å on average, and its 2 nearest Ga (at first 1.95 Å away) move about 0.05 Å inwards. At a charge of −1, its 2 nearest Al (at first 1.88 Å away) move about 0.1 Å inwards, and its 2 nearest Ga (at first 1.95 Å away) move about 0.1 Å inwards.", "The charge +2 is stable by only 0.08 eV, which is within this method's error, so it may not be stable at all. HSE06 often makes so wide a gap too narrow, by a few tenths of an eV or, in the widest, by over 2 eV, so levels may lie further from one edge or both than is given, and one just inside the true gap may be missed.", "The remaining notes are on the crystal's structure and ground state.", "Another structure of this formula, one from the Materials Project in space group Cm, lies 12 meV per atom below the crystal."]}, "run_times": {"this_property": ["Our DFT code, r²SCAN single point (12 atoms, 80 k-points): 8 s on 4 vCPUs (AMD EPYC).", "Our DFT code, HSE06 single point with band energies (12 atoms, 36 k-points, bands at 1 k-point): 21 s on 16 vCPUs (AMD EPYC).", "Our DFT code, r²SCAN single point with band energies (12 atoms, 135 k-points, bands at 4 k-points): 12 s on 4 vCPUs (AMD EPYC).", "Our DFT code, r²SCAN DFPT Γ-point phonons, permittivity and Born charges with their ground state (12 atoms, 80 k-points, further k-points of its own for the field's response): 26 s on 16 vCPUs (AMD EPYC).", "pydefect, finite-size charge corrections, 29 runs: 2 to 3 s each on 4 vCPUs (AMD EPYC), summing to 76 s.", "Its runs, timed or not, include those on the perfect crystal, and the semilocal search for the defect's structures."]}}